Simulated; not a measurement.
{"formula": "BaZn2P2", "space_group": "P-3m1", "property": "relaxed structure and formation energy", "method": {"name": "r²SCAN", "program": "dft", "known_error": "On compounds other than oxides and halides in our tests, it missed measured formation enthalpies by 0.06 eV per atom and volumes by 1.6% on average. Its competing phases and elements may have used any of our builds. Put on one zero, their energies agreed within 0.13 meV per atom in nine of ten, but about one magnetic run in fifty ended in another state."}, "notes": ["A learned potential took the relaxation's first steps, and DFT finished it. No distortion of lower symmetry was looked for, except any that an order of spins or orbitals brings, so the crystal may be unstable against one.", "The hull is built from a list of measured and predicted phases of these elements, in the same method. Most of those were relaxed by a learned potential and then loosely by DFT, which in a few left the potential's cell as it was.", "The formation energy is relative to bcc Ba, hcp Zn and black P (measured enthalpies usually start from red P or else from white P, which lies higher)."], "structure": {"cell": {"a": 4.139, "c": 7.444}, "sites": [["Ba", "1a", 0, 0, 0], ["Zn", "2d", "1/3", "2/3", 0.3759], ["P", "2d", "1/3", "2/3", 0.7119]], "relaxed_in": "r²SCAN", "before_relaxation": {"source": "a calculated one from the Open Quantum Materials Database", "space_group": "P-3m1", "cell": {"a": 4.184, "c": 7.4}, "sites": [["Ba", "1a", 0, 0, 0], ["Zn", "2d", "1/3", "2/3", 0.3741], ["P", "2d", "1/3", "2/3", 0.7144]]}}, "values": {"formation_energy_eV_per_atom": -0.802, "energy_above_hull_meV_per_atom": 43, "cohesive_energy_eV_per_atom": 3.15, "band_gap_eV": 0.87, "gap_is_direct": false, "least_direct_gap_eV": 1.11, "density_g_per_cm3": 4.96, "volume_Å3_per_atom": 22.09, "magnetic_order": "none", "dimensions_of_bonding": 3, "is_polar": false, "nearest_neighbours_Å": {"Zn–P": 2.48, "Ba–P": 3.21}, "neighbours": {"Ba": "6 P at 3.21 Å [BaP₆ octahedron, angles 80 to 100°]", "Zn": "4 P (3 at 2.48 and 1 at 2.50 Å) and 3 Zn at 3.02 Å [ZnP₄ tetrahedron, angles 105 to 113°]", "P": "4 Zn (3 at 2.48 and 1 at 2.50 Å) and 3 Ba at 3.21 Å"}, "shortest_distances_of_other_pairs_Å": {"Ba–Zn": 3.68}, "lowest_mixture_of_other_formulas": [{"formula": "Ba2Zn2P3", "space_group": "C2/m", "share_of_atoms": 0.688, "formation_energy_eV_per_atom": -0.934, "structure_is_from": "Alexandria"}, {"formula": "Zn3P2", "space_group": "P4_2/nmc", "share_of_atoms": 0.263, "formation_energy_eV_per_atom": -0.277, "structure_is_from": "the Materials Project"}, {"formula": "BaZn13", "space_group": "Fm-3c", "share_of_atoms": 0.049, "formation_energy_eV_per_atom": -0.216, "structure_is_from": "the Materials Project"}], "energy_above_that_mixture_meV_per_atom": -76}, "measured": ["Measured on BaZn2P2 (I4/mmm): volume 21.37 Å³/atom (diffraction)."], "notes_on_the_results": {"notes": ["Through its 6 P, Ba shares edges with 6 Ba and 6 Zn, and corners with 12 Zn. Through its 4 P, Zn shares edges with 3 Ba and 3 Zn, and corners with 6 Ba and 6 Zn (Zn–P–Zn 113°).", "The crystal lies 43 meV per atom above another structure of this formula, one built by analogy with a form of BaZn₂As₂, in space group Pnma. That structure has a formation energy of −0.845 eV per atom and 21.2 Å³ per atom, and is listed with 20 atoms in its primitive cell. On its own mesh of k-points, that structure's gap is 0.6 eV in r²SCAN (a full calculation, which looks between those k-points, may find it up to 1 eV narrower, or closed).", "The relaxed crystal is itself among the listed phases, one built by analogy with a form of SrZn₂P₂.", "No moments survive from a start with parallel spins.", "The band gap is indirect, from Γ to L. The least direct gap lies at a point near k = (0.01, 0, 0.09). Here k is in the reciprocal axes of the conventional cell.", "At its size, the gap in r²SCAN is typically 20 to 40% too narrow, by our tests, and can be under half the real one."]}, "run_times": {"relaxation_and_ground_state": ["The learned potential PET-MAD, first guess at the structure, which DFT may not use (5 atoms): 11 s on 4 vCPUs (AMD EPYC).", "r²SCAN single point, 3 runs (5 atoms): from 6 s (405 k-points) to 10 s (576 k-points) on 4 vCPUs (AMD EPYC), summing to 24 s.", "r²SCAN relaxation (5 atoms, 196 k-points, 5 steps): 9 s on 4 vCPUs (AMD EPYC).", "r²SCAN single point with band energies, 4 runs (5 atoms, 243 k-points): from 6 s (bands at 9 k-points) to 10 s (bands at 158 k-points) on 4 vCPUs (AMD EPYC), summing to 30 s.", "Together these used 4.9 vCPU-minutes."]}}